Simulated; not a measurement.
{"formula": "Ag3RuI2Cl6", "space_group": "C2/m", "property": "electric field gradients and quadrupole couplings", "method": {"name": "r²SCAN+rVV10", "program": "dft", "known_error": "In our tests on 74 crystals, none a known magnet or with a U, 83 quadrupole couplings lay typically 10% from the measured ones, but small ones can be far off, and in four salts with nearly degenerate d orbitals Fe's Mössbauer splittings were mostly 1.6 to 3 times too large."}, "notes": ["The gradients are for atoms at rest. Vzz is the tensor's principal value of largest size. A coupling is the size of eQVzz/h, for the isotope's tabulated quadrupole moment Q (Stone, IAEA, INDC(NDS)-0833, 2021). A site's number counts its element's sites in the structure's order.", "Spin–orbit coupling is left out, which can move the gradients at and beside I. In our tests it moved some heavy elements' by next to nothing, and Bi's in Bi₂Se₃ by over half.", "The gradients are those of the magnetic state, whose order, uneven filling of the orbitals or slight distortion can give a site a gradient or an asymmetry that the structure's symmetry forbids. Where it makes a site's atoms differ, the largest is given. An NQR line leaves out the hyperfine field of that order, which would split it.", "The remaining notes are on the crystal's structure and ground state.", "A non-collinear magnetic order, of which none was calculated, may be lower.", "Without a U, r²SCAN+rVV10 can turn an insulating oxide or halide with moments into a metal.", "The magnetic orders were compared without spin–orbit coupling, which is strong on Ru, and can change which is lowest.", "r²SCAN+rVV10 can give a metal moments that are too large, or that the real one lacks, and can choose the wrong order."], "caution": "Some of these results are doubtful; see the notes after them.", "values": {"sites": {"Ag1": {"Vzz_1e21_V_per_m2": -3.29, "asymmetry": 0.32}, "Ag2": {"Vzz_1e21_V_per_m2": 2.93, "asymmetry": 0.75}, "Ru": {"Vzz_1e21_V_per_m2": -9.41, "asymmetry": 0.07, "isotope": "101Ru", "quadrupole_coupling_size_MHz": 105, "highest_NQR_line_MHz": 31.4}, "I": {"Vzz_1e21_V_per_m2": -32.5, "asymmetry": 0.84, "isotope": "127I", "quadrupole_coupling_size_MHz": 540, "highest_NQR_line_MHz": 147}, "Cl1": {"Vzz_1e21_V_per_m2": 13.8, "asymmetry": 0.1, "Vzz_axis": "towards a neighbouring Ru", "isotope": "35Cl", "quadrupole_coupling_size_MHz": 27.2, "highest_NQR_line_MHz": 13.6}, "Cl2": {"Vzz_1e21_V_per_m2": 15.6, "asymmetry": 0.57, "Vzz_axis": "towards a neighbouring Ru", "isotope": "35Cl", "quadrupole_coupling_size_MHz": 30.8, "highest_NQR_line_MHz": 16.2}}}, "structure": {"cell": {"a": 14.092, "b": 7.302, "c": 5.834, "beta": 91.24}, "sites": [["Ag", "2a", 0, 0, 0], ["Ag", "4f", 0.25, 0.25, 0.5], ["Ru", "2d", 0, 0.5, 0.5], ["I", "4i", 0.1869, 0, 0.1768], ["Cl", "4i", 0.3678, 0, 0.7332], ["Cl", "8j", 0.0731, 0.273, 0.7215]], "relaxed_in": "r²SCAN+rVV10", "starting_structure": "a calculated one from the Alexandria database"}, "ground_state": {"method": "r²SCAN+rVV10", "program": "dft", "energy_above_hull_meV_per_atom": 11, "magnetic_order": "antiferromagnetic"}, "notes_on_the_results": {"notes": ["By Löwdin's projections, Cl1's p orbital along the axis of Vzz holds 1.64 electrons, and the two across it 1.87 each on average; Cl2's p orbital along the axis of Vzz holds 1.63 electrons, and the two across it 1.88 each on average. These counts move charge from anions to cations, so they compare only between sites with like neighbours, and to about 0.03 electron. In our tests such counts followed large changes of a gradient, but not always those of about 10%.", "At Ag1, Ag2, Ru and I, a coarser mesh of k-points may change the gradient by up to a quarter, or by 0.04 × 10²¹ V/m² where it is small.", "Where the asymmetry is near 1, Vzz's sign and axis say little."]}, "run_times": {"this_property": ["r²SCAN+rVV10 single point with electric field gradients, 2 runs (24 atoms, spin-polarised): 1.9 min (180 k-points) and 2.8 min (360 k-points) on 16 vCPUs (Intel Xeon).", "r²SCAN+rVV10 single point (24 atoms, 180 k-points, spin-polarised): 3.0 min on 16 vCPUs (Intel Xeon).", "Together these used 2.0 vCPU-hours."]}}